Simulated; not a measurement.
{"fragment": "AlHF", "formula": "AlHF", "face": "CoAl(110)", "about": "Part of a network of reactions for the thermal atomic layer deposition of CoAl on itself. The slab was cut from the crystal at rev-vdW-DF2's lattice (a = 2.839 Å), and is 6.2 Å thick, with its lowest 50% of atoms held and Al and Co outermost. It's the face that NiAl and RhAl have lowest in rev-vdW-DF2, and its surface energy is 5% above that of CoAl's own lowest, (210), at the middle of the film's range of chemical potentials. In rev-vdW-DF2's tests of this slab with Cl, CO and an adatom, a finer k-mesh than the energies' moved an energy of adsorption by up to 0.02 eV (0.8%), a wider cell (where the site was the same) by 0.006 eV (0.3%), and more held layers by 0.04 eV (1.9%), where the percentages are of those energies' mean size. The clean slab has no moment in rev-vdW-DF2, but r²SCAN+rVV10 has a magnetic state that is 41 meV an atom lower, which isn't used.", "method": "Plane-wave PAW DFT. rev-vdW-DF2 made the structures and vibrations, from starts that learned potentials proposed, and r²SCAN+rVV10, optB88-vdW and RPBE are single points on those structures. optB88-vdW is close kin to rev-vdW-DF2, so their agreement shows little, and RPBE has no dispersion, so it binds large fragments too weakly. A star marks what is adsorbed. Each fragment is alone in its cell on a clean face, where a film that grows is crowded and rough. Energies are electronic, with no zero-point energy unless they say so. The slab is Al32Co32, with its lowest 32 atoms held, in a cell of 0.91 nm² by 22.5 Å, with a dipole correction. Its k-mesh is 2×2 shifted for structures and 3×3 shifted for energies, which are extrapolated from a Gaussian smearing of 0.2 eV. Each energy had a search for lower electronic states. rev-vdW-DF2's also tested for a magnet, and the other methods have spin only where it found one. Free molecules and solids were relaxed in rev-vdW-DF2 too, in cells and meshes of their own, and each method has one cutoff for them and the slab. Atoms count as bonded within 1.22 times the sum of their covalent radii plus 0.1 Å, and hollows of different stacking aren't told apart. Wavenumbers are with the slab held still, so by the reduced mass the stretch of a bond to one of its atoms is too low, by up to about half where that atom is much the lighter.", "search": "The learned potential PET-MAD relaxed 40 starts, which were made by docking it at random sites. It then tried 16 changes to the lowest. Another learned potential relaxed 96 more starts. DFT relaxed 2 of the proposed structures.", "known_errors": ["Against 9 binding energies of H, O and small molecules on Ru, Rh and Ir, derived from measurements, the mean absolute error was 0.33 eV (29% of the mean size) in rev-vdW-DF2, 0.49 (43%) in r²SCAN+rVV10, 0.33 (29%) in optB88-vdW and 0.29 (25%) in RPBE. In rev-vdW-DF2, all of them were too strong. RPBE's error is mostly that of NH₃ and two alkanes, which it binds too weakly or not at all. In rev-vdW-DF2, 7 differences between them of over 0.2 eV (0.61 on average) were 25% off, and 100% had the right sign. So rev-vdW-DF2 missed our pass mark (0.2 eV and 25%, with differences under 50% off and 85% right in sign). Trends between faces are barely tested. No measured case had a halogen, a precursor or a large ligand, or was on Mo or a compound.", "In all 26 whole reactions that were checked against tabulated enthalpies (of metal halides, carbonyls and RuO₄), all four methods put the way from the gaseous precursor to the film too far uphill, by a mean 1.6 to 1.9 eV a molecule (47% to 57% of the mean size). Their spread doesn't show this error, and how it's shared among the steps is unknown.", "A random 75 early fragments were searched again, about three times as hard and from another seed. In rev-vdW-DF2 that found a state over 0.1 eV lower (3% of a mean formation energy) in 6 of them, by at most 0.8 eV. The larger ones among them had had about 50 to 65 starts on PET-MAD, where later ones have 112."], "first_starts_that_became_something_else_on_PET-MAD": {"AlF* + H*": 10}, "formation_energy_eV": {"reaction": "Al(solid) + HF(g) → AlHF*", "rev-vdW-DF2": -3.35, "r²SCAN+rVV10": -3.65, "optB88-vdW": -3.43, "RPBE": -2.94, "range": "0.71 eV, 21% of their mean size (0.30 eV without RPBE)", "signs": "agree"}, "in_rev-vdW-DF2": {"bonded": "Al to 2 Al and 2 Co; H to 1 Co", "bonds_to_the_slab_Å": {"Al1–Co(s)": [2.3, 2.37], "Al1–Al(s)": [2.78, 2.79], "H3–Co(s)": [1.53]}, "own_bonds_Å": {"Al1–F2": 1.66, "Al1–H3": 2.01}, "bader_charge_e": 0.57, "bader_charges_e": {"Al1": 1.8, "F2": -0.87, "H3": -0.36}, "work_function_eV": {"clean": 5.0, "with_it": 5.43}, "d_band_centre_of_the_bonded_atoms_when_clean_eV": -0.72, "largest_move_of_a_slab_atom_Å": 0.14, "wavenumbers_cm-1": "68 93 191 200 241 248 540 830 1771", "poses_and_their_eV_above_it_on_the_structures_mesh": [["Al to 2 Al and 2 Co; H to 1 Co", 0.0], ["Al to 2 Al and 1 Co; H to 1 Co", 0.93]], "structure_Å": "Al1 0.00 0.00 1.75; F2 -0.02 -0.02 3.41; H3 -1.14 -1.62 1.40; Al(s) 1.66 -1.27 -0.09; Al(s) -1.74 1.14 -0.09; Co(s) -0.88 -1.25 -0.06; Co(s) 0.75 1.06 -0.15"}, "run_times": ["a search for a fragment's poses with the learned potential PET-MAD (67 atoms): 190 s on 16 vCPUs (Intel Xeon).", "relaxations with a learned potential, and not DFT (67 atoms): 13 s on one shared H100.", "rev-vdW-DF2 relaxation of a slab, 3 runs (64 to 67 atoms): 17 to 30 s each on 16 vCPUs (AMD EPYC).", "rev-vdW-DF2 single point on a slab, with a search for lower electronic states, 3 runs (64 to 67 atoms): 11 to 210 s each on 16 vCPUs (AMD EPYC).", "r²SCAN+rVV10 single point on a slab, with a search for lower electronic states, 2 runs (64 to 67 atoms): 62 to 72 s each on 16 vCPUs (AMD EPYC).", "optB88-vdW single point on a slab, with a search for lower electronic states, 2 runs (64 to 67 atoms): 22 to 23 s each on 16 vCPUs (AMD EPYC).", "RPBE single point on a slab, with a search for lower electronic states, 2 runs (64 to 67 atoms): 15 to 21 s each on 16 vCPUs (AMD EPYC).", "rev-vdW-DF2 force constants of an adsorbate by finite differences in the DFT code (67 atoms): 137 s on 16 vCPUs (AMD EPYC)."]}